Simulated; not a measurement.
{"formula": "Sr3Th2PuAs6", "space_group": "C2/m", "property": "effective masses", "method": {"name": "r²SCAN+rVV10 without spin–orbit coupling or phonons, as the bare bands' conductivity masses, averaged over each edge's carriers at 300 K", "program": "The DFT code and BoltzTraP2 26.3.1", "known_error": "We have no test on magnets or on bands as narrow as its electrons', whose masses depend strongly on the functional, and whose real carriers often hop as small polarons."}, "notes": ["A carrier's mass is the harmonic mean over directions.", "The distance to the next band is the least at one k-point, among the states within 0.1 eV of the edge.", "The masses are averaged over magnetic domains.", "The moments are held in their order, which a real crystal may have lost at 300 K. Another order, even of nearly the same energy, can halve or double a heavy mass.", "In reality an actinide's 5f bands are much changed by spin–orbit coupling and by correlation, which are left out, so the figures for any edge that is made of them are only a rough guide.", "The remaining notes are on the crystal's structure and ground state.", "A partly filled 5f shell has several states in r²SCAN, and a calculation can end in one that is up to 0.1 eV per atom above the lowest, with another gap and another ranking of the magnetic orders.", "r²SCAN+rVV10 can choose the wrong magnetic order, or give one to a crystal that really has none."], "caution": "The crystal's structure or ground state is in some doubt; see the notes after the results.", "structure": {"cell": {"a": 7.475, "b": 12.963, "c": 7.567, "beta": 109.28}, "sites": [["Sr", "2a", 0, 0, 0], ["Sr", "4g", 0, 0.3327, 0], ["Th", "4h", 0, 0.1665, 0.5], ["Pu", "2d", 0, 0.5, 0.5], ["As", "4i", 0.2473, 0, 0.7249], ["As", "8j", 0.2389, 0.3358, 0.7252]], "relaxed_in": "r²SCAN+rVV10", "starting_structure": "a calculated one from the Alexandria database"}, "values": {"electron_mass_mₑ": 8.8, "electron_masses_by_direction_mₑ": {"along b": 6.5, "at 3° from [101]": 8.9, "at 3° from [10−1]": 14}, "electron_density_of_states_mass_mₑ": 8.3, "effective_density_of_conduction_states_at_300_K_per_cm3": 6e+20, "distance_to_the_next_conduction_band_of_its_spin_eV": 0.04, "hole_mass_mₑ": 0.98, "hole_masses_by_direction_mₑ": {"along b": 0.7, "at 4° from a": 1.1, "at 4° from the normal to the ab plane": 1.4}, "hole_density_of_states_mass_mₑ": 1.0, "effective_density_of_valence_states_at_300_K_per_cm3": 2.6e+19, "distance_to_the_next_valence_band_of_its_spin_eV": 0.08}, "ground_state": {"method": "r²SCAN+rVV10", "program": "dft", "energy_above_hull_meV_per_atom": 6, "magnetic_order": "antiferromagnetic"}, "notes_on_the_results": {"notes": ["The magnetic cell is twice as large as the crystal's primitive cell. That folds the bands, so the next band can be the same one, brought from another wavevector.", "The remaining notes are on the crystal's structure and ground state.", "The ground state's moments on plutonium are the spins alone, without the orbital moments that spin–orbit coupling brings. The real moments on plutonium, and their order, may be quite different, or they may vanish.", "The ground state's band edges weren't searched for again with spin–orbit coupling, so its gap with that may be too wide.", "In r²SCAN+rVV10, a gap as narrow as this crystal's is often half the real one, or less."]}, "run_times": {"this_property": ["r²SCAN+rVV10 single point with band energies, 6 runs (24 atoms, 90 k-points, spin-polarised): from 13 min (bands at 47 k-points) to 23 min (bands at 320 k-points) on 32 vCPUs (Intel Xeon), summing to 1.8 h.", "BoltzTraP2, band interpolation and Boltzmann transport (24 atoms, 22 bands, 618 irreducible k-points): 31 s on 4 vCPUs (Intel Xeon).", "Together these used 59 vCPU-hours."]}}